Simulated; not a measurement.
{"formula": "Ba3AgAl4", "space_group": "Pmmn", "property": "plasma frequency and Fermi velocity", "method": {"name": "r²SCAN", "program": "The DFT code and BoltzTraP2 26.3.1", "known_error": "In our tests on 28 metals, its plasma frequencies missed the measured ones by 13% in the median and were mostly too high, most of all in the magnets Fe and FeSn, at 1.7 and 2.6 times the measured."}, "notes": ["BoltzTraP2 interpolated the bands from 198 irreducible k-points. The sums over the Fermi surface are at 300 K, without spin–orbit coupling. The plasma frequency is Drude's, unscreened. All electrons are taken to have one mean free path λ, which isn't calculated. Correlations that make electrons heavier are left out."], "structure": {"origin_choice": 2, "cell": {"a": 6.188, "b": 12.814, "c": 6.464}, "sites": [["Ba", "2a", 0.25, 0.25, 0.0308], ["Ba", "4e", 0.25, 0.5039, 0.6873], ["Ag", "2b", 0.25, 0.75, 0.8173], ["Al", "4e", 0.25, 0.6421, 0.1881], ["Al", "4f", 0.5103, 0.25, 0.5347]], "relaxed_in": "r²SCAN", "starting_structure": "a calculated one from the Alexandria database"}, "values": {"plasma_frequency_eV": 2.09, "rms_fermi_velocity_1e5_m_per_s": 3.99, "resistivity_times_mean_free_path_1e-16_ohm_m2": 49.9, "lowest_plasma_frequency_eV": 0.78, "highest_plasma_frequency_eV": 2.95, "resistivity_times_mean_free_path_along_best_axis_1e-16_ohm_m2": 27.9, "resistivity_times_mean_free_path_along_worst_axis_1e-16_ohm_m2": 230}, "ground_state": {"method": "r²SCAN", "program": "dft", "energy_above_hull_meV_per_atom": 46, "magnetic_order": "none"}, "notes_on_the_results": {"notes": ["The plasma frequency is 2.95 eV along a, 1.95 along c and 0.78 along b, with a root mean square of 2.09. On their own k-mesh, these sums have 0.34 states per eV and atom at the Fermi level.", "The resistivity times λ is 27.9 × 10⁻¹⁶ Ω m² along a, 50.1 along c and 230 along b, with a harmonic mean of 49.9."]}, "run_times": {"this_property": ["r²SCAN single point with band energies, 5 runs (16 atoms, 100 k-points): from 12 s (bands at 36 k-points) to 30 s (bands at 320 k-points) on 16 vCPUs (AMD EPYC), summing to 1.9 min.", "BoltzTraP2, band interpolation and Boltzmann transport, 3 runs (16 atoms): from 2 s (7 bands, 90 irreducible k-points) to 3 s (8 bands, 198 irreducible k-points) on 4 vCPUs (AMD EPYC), summing to 8 s.", "Together these used 30 vCPU-minutes."]}}